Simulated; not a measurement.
{"material": "amorphous N₂₈Ti₂₈Mg₂₃Cu₂₁", "nominal_atomic_percent": {"Cu": 21.0, "Mg": 23.0, "N": 28.0, "Ti": 28.0}, "how_its_cells_were_made": "The learned potential PET-MAD-S 1.6 cooled 6 melts of about 100 atoms (starting temperature 2800 to 3100 K) at 61 to 570 K/ps, with its pressure corrected to DFT's, to 45% of their starting temperature, and then to 300 K in a few ps. VASP, in r²SCAN at one k-point, without spin, then relaxed each glass's atoms and volume at 0 K. Springs keep nitrogen atoms from pairing while a cell is hot, so a real melt might lose that nitrogen as gas. So fast a quench leaves more disorder than a real glass has, and the composition may really crystallise or unmix.", "caution": "Some of these results are doubtful; see the notes after them.", "cells": 6, "density": {"method": "The volume that VASP's r²SCAN gave after the learned potential's quench.", "known_error": "Against 31 measured amorphous metals it was 3% high on average, and its root-mean-square error in a change was 9%.", "g_per_cm3": 4.5}, "resistivity": {"method": "Calculated by the Kubo–Greenwood formula, in r²SCAN without spin, by our plane-wave PAW DFT code, at 500 eV on a shifted 3×3×3 mesh. The formula's delta function is broadened to a half-width of 0.1 eV at 1/e of its height. The cells' conductivities are averaged over the axes and then over the cells. The structure is VASP's relaxed one, with no thermal motion, so the temperature enters only by the Fermi function. Spin–orbit coupling, localisation beyond the cell, and a real sample's impurities, voids and surfaces are left out.", "known_error": "It narrowly missed our bar on 93 measured amorphous metals with under 40% of Mn, Fe and Co. It was about 10% low on average, and the root-mean-square error of the logarithm was 26% (32% among films), against 53% for one constant. By a split made afterwards, the 71 that are based on transition metals give 21% against 28%, with 83% of clearly different pairs in the right order, where our bar is 85%. All ten that measure over 300 µΩ cm came out at 0.4 to 0.7 of that. Only one of the 93 held nitrogen, and none was a boride or phosphide of an early transition metal.", "numerical_tests": "In tests on other cells, a 4×4×4 mesh moved seven resistivities by −2 to +7%. In PBEsol, 200 atoms moved three glasses' by about 1%, and raised a better conductor's by 19%. Our own sum on VASP's matrix elements agreed within 3% in three cells, in r²SCAN and PBEsol.", "cautions": ["Some of these results are doubtful; see the notes after them."], "at_300_k_microohm_cm": 255.0, "its_standard_error_over_the_cells": 10.0, "by_cell_microohm_cm": {"1": 240.0, "2": 227.0, "3": 238.0, "4": 321.0, "5": 258.0, "6": 263.0}, "at_other_broadenings_microohm_cm": {"0.05 eV": 293.0, "0.2 eV": 236.0, "0.4 eV": 222.0}, "notes_on_the_results": {"cautions": ["In cells 4, 5 and 6, Bragg reflections are stronger than in most of our glasses, and such partial order can lower the resistivity.", "In cells 1, 4, 5 and 6, the program found no broadening at which the conductivity is level at 300 K.", "The ten checked alloys that were calculated at over 200 µΩ cm came out at 0.5 to 1.4 of their measured values, and mostly too low."]}}, "thermal_conductivity": {"method": "The electrons' part is from the same Kubo–Greenwood sums, in r²SCAN without spin, by our plane-wave PAW DFT code. The vibrations' part is by the harmonic theory of Allen and Feldman, in r²SCAN without spin, by our plane-wave PAW DFT code. That relaxed the atoms of cells 1 and 2 again, and found the force constants by perturbation theory, at 500 eV and Γ with the levels smeared by 0.2 eV. They were interpolated to 4×4×4 wavevectors, and the theory's delta function was given a standard deviation of 0.82 to 0.84 meV. The structure is frozen at every temperature. Anharmonicity and the long free paths of sound waves are left out.", "known_error": "It failed our check on 17 totals from laboratories, with a root-mean-square error of the logarithm of 44%, against 42% for a guess from one resistivity for all. Without one paper's three Fe–Sn films, whose values are indirect, those are 27 and 39%. By a split made afterwards, the seven non-magnetic ones, all bulk glasses of Zr or Pd, give 9 and 15%, but are too few to judge by. The electrons' part has the resistivity's error. In five non-magnetic glasses the vibrations' part was 0.4 to 0.8 of what the measured total leaves after the Wiedemann–Franz law. Only room temperature was compared.", "total_at_300_k_w_per_m_k": 3.54, "electrons_part_at_300_k_w_per_m_k": 2.94, "their_lorenz_number_v2_per_k2": 2.49e-08, "vibrations_part_at_300_k_w_per_m_k": 0.6, "total_by_temperature_w_per_m_k": {"100 K": 1.35, "150 K": 1.93, "200 K": 2.48, "250 K": 3.01, "300 K": 3.54, "400 K": 4.58, "500 K": 5.65, "600 K": 6.74}}, "thermopower": {"method": "The same Kubo–Greenwood sums, in r²SCAN without spin, by our plane-wave PAW DFT code.", "known_error": "It isn't converged in the mesh or the broadening, and halving or doubling that flipped its sign in about a third of 270 alloys. In three papers' nine glasses, eight of them based on Ca or Ga, its sign was right, and its root-mean-square error was 4 µV/K, against 6 for guessing zero. It didn't follow their changes with composition.", "at_300_k_microvolt_per_k": -3.6, "its_standard_error_over_the_cells": 2.0, "at_other_broadenings_microvolt_per_k": {"0.05 eV": -1.0, "0.2 eV": -1.2}}, "density_of_states": {"method": "Our sums over the same levels, in r²SCAN without spin, by our plane-wave PAW DFT code, each broadened by exp(−x²/s²) with s = 0.15 eV, and counting both spins.", "known_error": "It wasn't checked against measurements. A measured Sommerfeld coefficient is larger than the bare one, by the electrons' coupling to vibrations and spins.", "at_the_fermi_level_per_ev_and_atom": 0.39, "bare_sommerfeld_coefficient_mj_per_k2_and_mole_of_atoms": 0.91, "by_depth_below_the_fermi_level_per_ev_and_atom": {"0.5 eV": 0.4, "1 eV": 0.36, "1.5 eV": 0.25, "2 eV": 0.31, "2.5 eV": 0.96, "3 eV": 1.35, "3.5 eV": 1.37, "4 eV": 1.13, "4.5 eV": 0.82, "5 eV": 0.65, "5.5 eV": 0.54, "6 eV": 0.47, "6.5 eV": 0.36, "7 eV": 0.21, "7.5 eV": 0.04, "8 eV": 0.02}}, "thermodynamics": {"method": "Our harmonic sums over the modes of cells 1 and 2, in r²SCAN without spin, by our plane-wave PAW DFT code, at constant volume and with no part for electrons or spins.", "known_error": "They weren't checked against measurements. They leave out anharmonicity, expansion, the glass transition and the configurational entropy.", "heat_capacity_j_per_g_k": {"100 K": 0.276, "150 K": 0.398, "200 K": 0.479, "250 K": 0.533, "300 K": 0.571, "400 K": 0.615, "500 K": 0.639, "600 K": 0.653}, "vibrational_entropy_at_300_k_j_per_k_and_mole_of_atoms": 23.9, "zero_point_energy_mev_per_atom": 54.2}, "notes_on_the_results": {"caution": ["Some or all of this alloy's cells have partly unmixed, into domains about as wide as a cell. So the values can depend on the cell's size, and needn't be a uniform glass's."], "remarks": ["4 of the 6 melts showed Bragg peaks at first, and ended amorphous only when cooled again, faster."]}, "run_times": ["r²SCAN ground state and Kubo–Greenwood sums in our DFT code, 6 runs (99 to 101 atoms): 153 to 220 s each on 16 vCPUs (AMD EPYC).", "r²SCAN relaxation, perturbation theory and Allen–Feldman sums in our DFT code, 2 runs (99 to 101 atoms): 611 to 651 s each on 16 vCPUs (AMD EPYC)."]}